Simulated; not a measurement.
{"formula": "C18H14Cl2N2O2", "space_group": "P-1", "property": "refractive index and optical absorption", "method": {"name": "r²SCAN+rVV10 by independent particles, moved to HSE06's gap, without excitons, local fields, phonons or spin–orbit coupling", "program": "dft", "known_error": "In our tests on three crystals of molecules or rare-gas atoms the refractive index was 6 to 9% too high, partly because their relaxed cells are denser than the measured ones."}, "notes": ["Local fields, which are strong in a molecule or a molecular ion, would lower the index most along its bonds, and can halve the birefringence, though they hardly changed a carbonate's.", "The onsets rest on HSE06's gap, which is too narrow in such crystals, and leave out excitons, which lower a real edge and so take back much of that error, or reverse it. In our two tests, that gap lay 0.3 and 0.4 eV above the measured edge of absorption.", "Coordinates of k are in the reciprocal axes of the conventional cell.", "The remaining notes are on the crystal's structure and ground state.", "In a crystal of molecules, the gap in r²SCAN+rVV10 was typically 35 to 45% narrower than by G₀W₀ in our tests."], "caution": "The crystal's structure or ground state is in some doubt; see the notes after the results.", "structure": {"cell": {"a": 6.685, "b": 9.247, "c": 13.482, "alpha": 104.36, "beta": 101.68, "gamma": 97.42}, "sites": [["C", "2i", 0.0235, 0.259, 0.1677], ["C", "2i", 0.0378, 0.9912, 0.1319], ["C", "2i", 0.0674, 0.8903, 0.8427], ["C", "2i", 0.0945, 0.6158, 0.8172], ["C", "2i", 0.1192, 0.5399, 0.8955], ["C", "2i", 0.247, 0.7394, 0.3333], ["C", "2i", 0.2266, 0.8904, 0.3605], ["C", "2i", 0.2243, 0.2872, 0.153], ["C", "2i", 0.1857, 0.5707, 0.732], ["C", "2i", 0.2713, 0.6657, 0.4116], ["C", "2i", 0.2375, 0.0231, 0.1182], ["C", "2i", 0.2326, 0.4243, 0.8919], ["C", "2i", 0.2512, 0.8956, 0.5321], ["C", "2i", 0.27, 0.7434, 0.5142], ["C", "2i", 0.3329, 0.1703, 0.1287], ["C", "2i", 0.2897, 0.4479, 0.7253], ["C", "2i", 0.3147, 0.665, 0.5989], ["C", "2i", 0.3157, 0.3775, 0.8053], ["H", "2i", 0.0348, 0.1249, 0.878], ["H", "2i", 0.0338, 0.6871, 0.6295], ["H", "2i", 0.0539, 0.5794, 0.9623], ["H", "2i", 0.2444, 0.6814, 0.2526], ["H", "2i", 0.2085, 0.954, 0.3028], ["H", "2i", 0.1972, 0.1723, 0.4616], ["H", "2i", 0.2246, 0.9153, 0.8341], ["H", "2i", 0.2946, 0.5491, 0.3949], ["H", "2i", 0.2993, 0.4026, 0.1624], ["H", "2i", 0.3135, 0.3062, 0.4316], ["H", "2i", 0.2567, 0.372, 0.956], ["H", "2i", 0.3467, 0.4071, 0.656], ["H", "2i", 0.401, 0.2851, 0.7993], ["H", "2i", 0.4887, 0.1937, 0.1178], ["O", "2i", 0.1855, 0.272, 0.4509], ["O", "2i", 0.4823, 0.6219, 0.6149], ["N", "2i", 0.167, 0.6452, 0.6518], ["N", "2i", 0.2304, 0.9681, 0.4589], ["Cl", "2i", 0.2672, 0.0053, 0.659], ["Cl", "2i", 0.3692, 0.8742, 0.0859]], "relaxed_in": "r²SCAN+rVV10", "starting_structure": "a measured one from the Crystallography Open Database"}, "values": {"refractive_index_at_long_wavelengths": 1.82, "electronic_permittivity": 3.3, "refractive_index_at_589_nm": 1.87, "refractive_index_at_589_nm_by_polarisation": {"at 45° from a": 1.66, "at 21° from c": 1.92, "at 34° from b": 2.01}, "birefringence_at_long_wavelengths": 0.307, "birefringence_at_589_nm": 0.348, "abbe_number": 20, "onset_of_direct_absorption_at_1_per_μm_eV": 4.23, "onset_above_band_gap_eV": 0.03, "onset_of_direct_absorption_at_10_per_μm_eV": 4.52, "direct_absorption_at_589_nm_per_μm": 0, "efficiency_of_an_ideal_solar_cell_0.5_μm_thick_by_direct_absorption_percent": 0.0}, "ground_state": {"method": "r²SCAN+rVV10", "program": "dft", "energy_above_hull_meV_per_atom": 266, "magnetic_order": "none"}, "notes_on_the_results": {"notes": ["Every transition is moved up by 0.79 eV, which makes the least direct gap 4.23 eV, as in HSE06. The band gap in HSE06 is 4.20 eV, and without phonons nothing is absorbed between the two.", "The transition across r²SCAN+rVV10's least direct gap, at the zone-boundary point k = (0.5, −0.5, 0), is forbidden or nearly so: its Kane energy 2|p|²/m is under 0.01 eV. The first transition at that point whose mean Kane energy is 1 eV or more lies 0.54 eV higher.", "Some polarisation reaches 1 per μm at 4.23 eV, and at 4.47 eV all of them do, a spread of 0.24 eV. The first polarisation lies at 25° from c and the last at 32° from a, 85° apart.", "Up to 11 eV, the mean ε₂, smoothed by 0.1 eV, has peaks of 3.9 at 5.2 eV and 3.8 at 6.3 eV.", "The remaining notes are on the crystal's structure and ground state.", "The crystal's relaxation moved far from the starting structure.", "Its volume ends 9% smaller than in the measured structure from which it began. The calculation leaves out thermal and zero-point expansion."]}, "run_times": {"this_property": ["HSE06 single point with band energies (76 atoms, 12 k-points, bands at 7 k-points): 60 s on 32 vCPUs (Intel Xeon).", "r²SCAN+rVV10 single point with independent-particle optics (76 atoms, 24 k-points, 12-point k-mesh for the optics, 308 bands, k·p interpolation between the k-points): 76 s on 16 vCPUs (Intel Xeon).", "r²SCAN+rVV10 single point with independent-particle optics (76 atoms, 24 k-points, 1 k-point for the optics, 107 empty bands): 39 s on 16 vCPUs (Intel Xeon).", "Together these used 63 vCPU-minutes."]}}